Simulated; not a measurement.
{"material": "amorphous In₀.₉P₀.₁O₁.₆ on Si", "family": "amorphous insulators on silicon, germanium and other cubic channels", "design": {"channel": "Si", "host": "In", "guest": "P", "share": 0.1, "nitrogen": 0}, "what": "one periodic stack of amorphous In₀.₉P₀.₁O₁.₆ and Si(001), with two interfaces", "formula": "In45O96P5Si88", "method": "A stack is periodic, with two abrupt interfaces on Si(001), and has no native oxide, interlayer, hydrogen or fixed charge. The insulator has just enough extra anions to take the electrons of the faces' cut bonds. The insulator was melted and quenched between the faces by the learned potential PET-MAD, with every mass set to 25 u, under restraints that keep the channel whole, its back bonds free of anions, the anions apart and the film unpolarised. Then r²SCAN relaxed it for up to about eight steps at one k-point, with the channel's inner planes held, and lined up the two sides by the potentials at their atoms. The insulator's edges are medians over 6 cells of the glass alone, which PET-MAD quenched and r²SCAN relaxed. They are from PBE0 with 1/ε∞ of exact exchange, in one snapshot of PET-MAD's zero-point and 300 K vibrations. The channel's edges are HSE06's at r²SCAN's lattice, with the valence edge raised as spin–orbit coupling raises r²SCAN's. The code is our DFT code, but for the channel's lattice and spin–orbit shift and the glass's ε∞, which are VASP's.", "check_against_measurements": {"summary": "This method failed its check, against internal photoemission from one group on 12 channels and photoemission from seven groups on silicon. Between channels, a change in the insulator's conduction edge over the channel's valence edge was 0.68 eV off (root mean square), where 0.5 was allowed and predicting no change gives 0.70. A change of insulator was 0.69 eV off for electrons, against 0.64, and 0.87 for holes, against 0.92. Without silica, both were about twice as far off as predicting no change. Against internal photoemission, the conduction edges of insulators other than silica lay 0.5 eV too low on silicon, on average, and 0.5 eV too high on germanium. Barriers for holes were 0.7 eV too high on average, and Al₂O₃'s and HfO₂'s on silicon 0.9 to 2.3 eV too high. Nine of the alloy channels weren't compared, SiGe among them. The channel's gap, which the barrier for electrons subtracts, is unchecked, as are the density, the permittivity and the bonds.", "properties": {}}, "caveats": ["The potential feels no long-range field, and it sets where the ions near the interface end up, and so the interface's dipole. Melting eight pairs again in r²SCAN moved their mean barriers by up to 0.7 eV, and the standard errors leave that out.", "A stack has a gap if r²SCAN gives it over 0.3 eV at its one k-point. The others are averaged in, and the mean is unsound if they are the majority.", "By our own rule, a cell is partly crystallised if its cations' strongest Bragg peak is over half a perfect crystal's. Glassy ones have 0.15 to 0.4 of it, and some lie between.", "The hybrid's gaps of these glasses can miss those of real films by about 2 eV either way. Silica's is 9.9 eV against a measured 8.9 (Afanas'ev and Stesmans, 2000)."], "this_stack": {"electron_barrier_ev": null, "hole_barrier_ev": null, "r2scan_gap_at_one_k_point_ev": 0.101}, "mean_of_all_stacks": {"electron_barrier_ev": null, "hole_barrier_ev": null, "percent_with_a_gap": 20.0}, "partly_crystallised": false, "strongest_bragg_peak_of_the_cations": 0.262, "mean_atom_of_the_channel_faces": {"bonds_to_insulator_anions": 2.062, "bonds_to_insulator_cations": 0.0, "bonds_along_the_face": 0.0, "share_with_under_four_bonds": 0.0}, "largest_force_left_ev_angstrom": 0.06, "quench_ps": 13.8, "structure_from_learned_potential": {"lattice_angstrom": [[10.88, 0.0, 0.0], [0.0, 10.88, 0.0], [0.0, 0.0, 33.875]], "sites_fractional": [["Si", 0.9802, 0.9812, 0.4044], ["Si", 0.2813, 0.2668, 0.4055], ["Si", 0.0391, 0.5077, 0.4013], ["Si", 0.2295, 0.7267, 0.4021], ["Si", 0.5279, 0.0372, 0.4087], ["Si", 0.7627, 0.2192, 0.4159], ["Si", 0.4649, 0.4973, 0.4055], ["Si", 0.7807, 0.7675, 0.4035], ["Si", 0.1381, 0.3666, 0.3608], ["Si", 0.3868, 0.1291, 0.3636], ["Si", 0.1252, 0.8765, 0.364], ["Si", 0.3674, 0.6266, 0.3602], ["Si", 0.621, 0.4015, 0.3673], ["Si", 0.8732, 0.1247, 0.3633], ["Si", 0.6273, 0.8787, 0.3671], ["Si", 0.8861, 0.6227, 0.3634], ["Si", 1.0, 0.2486, 0.3226], ["Si", 0.2537, 0.0026, 0.3239], ["Si", 0.004, 0.7518, 0.3218], ["Si", 0.2507, 0.4985, 0.3198], ["Si", 0.5081, 0.2565, 0.3236], ["Si", 0.7477, 0.9998, 0.3227], ["Si", 0.5025, 0.7539, 0.3238], ["Si", 0.7533, 0.5057, 0.3227], ["Si", 0.125, 0.125, 0.281], ["Si", 0.375, 0.375, 0.281], ["Si", 0.125, 0.625, 0.281], ["Si", 0.375, 0.875, 0.281], ["Si", 0.625, 0.125, 0.281], ["Si", 0.875, 0.375, 0.281], ["Si", 0.625, 0.625, 0.281], ["Si", 0.875, 0.875, 0.281], ["Si", 0.0, 0.0, 0.2409], ["Si", 0.25, 0.25, 0.2409], ["Si", 0.0, 0.5, 0.2409], ["Si", 0.25, 0.75, 0.2409], ["Si", 0.5, 0.0, 0.2409], ["Si", 0.75, 0.25, 0.2409], ["Si", 0.5, 0.5, 0.2409], ["Si", 0.75, 0.75, 0.2409], ["Si", 0.125, 0.375, 0.2007], ["Si", 0.375, 0.125, 0.2007], ["Si", 0.125, 0.875, 0.2007], ["Si", 0.375, 0.625, 0.2007], ["Si", 0.625, 0.375, 0.2007], ["Si", 0.875, 0.125, 0.2007], ["Si", 0.625, 0.875, 0.2007], ["Si", 0.875, 0.625, 0.2007], ["Si", 0.0, 0.25, 0.1606], ["Si", 0.25, 0.0, 0.1606], ["Si", 0.0, 0.75, 0.1606], ["Si", 0.25, 0.5, 0.1606], ["Si", 0.5, 0.25, 0.1606], ["Si", 0.75, 0.0, 0.1606], ["Si", 0.5, 0.75, 0.1606], ["Si", 0.75, 0.5, 0.1606], ["Si", 0.125, 0.125, 0.1204], ["Si", 0.375, 0.375, 0.1204], ["Si", 0.125, 0.625, 0.1204], ["Si", 0.375, 0.875, 0.1204], ["Si", 0.625, 0.125, 0.1204], ["Si", 0.875, 0.375, 0.1204], ["Si", 0.625, 0.625, 0.1204], ["Si", 0.875, 0.875, 0.1204], ["Si", 0.9977, 0.9998, 0.08], ["Si", 0.2525, 0.2497, 0.0783], ["Si", 0.0018, 0.4967, 0.0783], ["Si", 0.2526, 0.7491, 0.0803], ["Si", 0.5001, 0.9982, 0.0807], ["Si", 0.7468, 0.2521, 0.0779], ["Si", 0.4995, 0.4941, 0.0787], ["Si", 0.7604, 0.7448, 0.0812], ["Si", 0.1283, 0.3743, 0.0366], ["Si", 0.3725, 0.1145, 0.0384], ["Si", 0.1238, 0.8719, 0.0411], ["Si", 0.3737, 0.6213, 0.0398], ["Si", 0.6133, 0.3654, 0.0343], ["Si", 0.8771, 0.1269, 0.0389], ["Si", 0.6382, 0.8762, 0.0449], ["Si", 0.8753, 0.6205, 0.0371], ["Si", 0.0158, 0.2315, 0.9962], ["Si", 0.2193, 0.0154, 0.9987], ["Si", 0.028, 0.7285, 0.9989], ["Si", 0.2375, 0.5164, 0.9946], ["Si", 0.5077, 0.202, 0.9916], ["Si", 0.7379, 0.0119, 0.9998], ["Si", 0.5257, 0.7384, 0.0077], ["Si", 0.7196, 0.5206, 0.998], ["O", 0.7653, 0.4791, 0.9559], ["O", 0.7166, 0.5979, 0.5728], ["O", 0.2025, 0.1346, 0.8809], ["O", 0.4248, 0.1107, 0.6765], ["O", 0.9193, 0.8346, 0.5805], ["O", 0.5153, 0.4797, 0.5743], ["In", 0.5908, 0.0674, 0.7134], ["In", 0.5767, 0.3507, 0.6517], ["In", 0.1392, 0.6701, 0.7889], ["O", 0.4918, 0.8332, 0.974], ["O", 0.2088, 0.1797, 0.7203], ["O", 0.7679, 0.3067, 0.6414], ["O", 0.0223, 0.4291, 0.4425], ["In", 0.2053, 0.3548, 0.6443], ["O", 0.4577, 0.7092, 0.7779], ["O", 0.2593, 0.9608, 0.9557], ["O", 0.3603, 0.8611, 0.513], ["In", 0.682, 0.0644, 0.913], ["O", 0.3468, 0.7032, 0.9226], ["In", 0.9821, 0.4143, 0.7192], ["O", 0.9955, 0.05, 0.7069], ["O", 0.5741, 0.4009, 0.8004], ["In", 0.6986, 0.3153, 0.7592], ["O", 0.5103, 0.6529, 0.86], ["O", 0.4397, 0.2051, 0.9497], ["In", 0.224, 0.2755, 0.8419], ["O", 0.2216, 0.3964, 0.5834], ["O", 0.2995, 0.9007, 0.874], ["In", 0.2021, 0.8418, 0.5455], ["O", 0.721, 0.7529, 0.7196], ["P", 0.9622, 0.8585, 0.6232], ["O", 0.4353, 0.6954, 0.685], ["O", 0.4787, 0.9546, 0.8084], ["O", 0.7862, 0.9646, 0.9566], ["O", 0.7796, 0.234, 0.811], ["O", 0.3815, 0.3782, 0.673], ["In", 0.4265, 0.5187, 0.8053], ["O", 0.563, 0.8121, 0.6235], ["In", 0.8957, 0.659, 0.5523], ["O", 0.707, 0.2477, 0.9021], ["P", 0.3978, 0.1251, 0.6317], ["O", 0.5879, 0.2697, 0.7109], ["In", 0.636, 0.3067, 0.8489], ["O", 0.3011, 0.7701, 0.4406], ["In", 0.3794, 0.786, 0.8318], ["O", 0.6578, 0.5248, 0.6572], ["In", 0.7338, 0.5282, 0.4651], ["O", 0.6444, 0.4624, 0.5148], ["O", 0.7724, 0.4529, 0.8584], ["P", 0.4452, 0.0922, 0.8075], ["P", 0.0129, 0.5777, 0.8788], ["In", 0.151, 0.5995, 0.5978], ["O", 0.3522, 0.2193, 0.5274], ["O", 0.897, 0.5655, 0.4993], ["O", 0.7128, 0.3629, 0.4068], ["O", 0.7482, 0.7189, 0.8031], ["O", 0.0722, 0.3179, 0.5138], ["In", 0.3157, 0.5364, 0.8972], ["O", 0.8414, 0.2336, 0.4553], ["O", 0.0299, 0.3126, 0.6665], ["In", 0.1757, 0.213, 0.5522], ["In", 0.8258, 0.0448, 0.8156], ["O", 0.0943, 0.673, 0.5396], ["O", 0.8055, 0.9904, 0.8725], ["In", 0.1505, 0.9774, 0.8409], ["O", 0.6315, 0.1131, 0.985], ["O", 0.2535, 0.1649, 0.6304], ["In", 0.3815, 0.2637, 0.7271], ["O", 0.0075, 0.4322, 0.8806], ["O", 0.2817, 0.7402, 0.592], ["In", 0.3748, 0.4035, 0.539], ["In", 0.6171, 0.8219, 0.7707], ["O", 0.1321, 0.6167, 0.8987], ["In", 0.9259, 0.4159, 0.8147], ["In", 0.5178, 0.7879, 0.9153], ["In", 0.8365, 0.4859, 0.6362], ["O", 0.7397, 0.9797, 0.7644], ["O", 0.8102, 0.4644, 0.7662], ["O", 0.2264, 0.8482, 0.7925], ["In", 0.7083, 0.6371, 0.8574], ["O", 0.4788, 0.2253, 0.614], ["O", 0.185, 0.546, 0.6593], ["In", 0.3402, 0.8256, 0.7366], ["O", 0.7308, 0.6991, 0.4423], ["In", 0.0315, 0.2283, 0.4604], ["In", 0.0891, 0.5109, 0.4972], ["In", 0.1846, 0.8085, 0.9201], ["In", 0.4037, 0.687, 0.4842], ["O", 0.9784, 0.7802, 0.7375], ["In", 0.853, 0.9119, 0.7133], ["O", 0.2283, 0.2063, 0.4462], ["O", 0.3744, 0.3809, 0.4177], ["O", 0.5035, 0.1588, 0.8428], ["O", 0.516, 0.5607, 0.446], ["O", 0.9544, 0.2772, 0.9565], ["In", 0.6029, 0.8885, 0.5638], ["O", 0.0673, 0.7632, 0.6331], ["O", 0.9644, 0.5402, 0.5964], ["O", 0.1208, 0.1253, 0.9891], ["O", 0.219, 0.6726, 0.7307], ["O", 0.0308, 0.5321, 0.7637], ["O", 0.2896, 0.4614, 0.9545], ["In", 0.8489, 0.3719, 0.916], ["O", 0.3592, 0.3979, 0.8576], ["O", 0.0192, 0.9886, 0.6276], ["In", 0.3772, 0.8217, 0.6377], ["O", 0.46, 0.0072, 0.4493], ["O", 0.861, 0.832, 0.6536], ["In", 0.8764, 0.1822, 0.6731], ["O", 0.0084, 0.8009, 0.9575], ["O", 0.5203, 0.978, 0.9043], ["O", 0.6181, 0.6301, 0.9914], ["O", 0.2755, 0.6163, 0.8294], ["O", 0.0124, 0.0376, 0.8026], ["O", 0.0771, 0.299, 0.8034], ["O", 0.1334, 0.6254, 0.9881], ["O", 0.253, 0.8853, 0.6826], ["O", 0.1283, 0.6211, 0.4169], ["In", 0.071, 0.6898, 0.6904], ["O", 0.3494, 0.4342, 0.7537], ["P", 0.6063, 0.5536, 0.5477], ["In", 0.3563, 0.0702, 0.9117], ["O", 0.7475, 0.0457, 0.6819], ["O", 0.1777, 0.031, 0.5319], ["In", 0.8475, 0.6453, 0.7535], ["O", 0.0051, 0.6062, 0.834], ["O", 0.9024, 0.635, 0.8989], ["O", 0.0475, 0.8707, 0.8813], ["O", 0.8801, 0.874, 0.4166], ["O", 0.9153, 0.5657, 0.6886], ["O", 0.3996, 0.0038, 0.6098], ["In", 0.8787, 0.8424, 0.91], ["In", 0.3311, 0.0508, 0.4902], ["O", 0.5426, 0.6668, 0.5293], ["O", 0.5089, 0.9057, 0.7257], ["O", 0.2877, 0.5355, 0.5046], ["O", 0.4932, 0.1485, 0.7676], ["In", 0.0553, 0.159, 0.7579], ["O", 0.8863, 0.2538, 0.7336], ["O", 0.3042, 0.1169, 0.8071], ["In", 0.1575, 0.0449, 0.6742], ["In", 0.3381, 0.5455, 0.7029], ["In", 0.625, 0.7087, 0.6687], ["O", 0.6385, 0.1356, 0.4192], ["O", 0.034, 0.0454, 0.4431], ["O", 0.7029, 0.7632, 0.9032]]}, "structure_after_r2scan": {"lattice_angstrom": [[10.88, 0.0, 0.0], [0.0, 10.88, 0.0], [0.0, 0.0, 33.875]], "sites_fractional": [["Si", 0.983, 0.9831, 0.4036], ["Si", 0.2757, 0.2772, 0.4028], ["Si", 0.0339, 0.5142, 0.4014], ["Si", 0.2333, 0.7284, 0.4029], ["Si", 0.5213, 0.0364, 0.409], ["Si", 0.7608, 0.2113, 0.414], ["Si", 0.4718, 0.4954, 0.4028], ["Si", 0.7781, 0.7734, 0.4029], ["Si", 0.1323, 0.3739, 0.3587], ["Si", 0.3826, 0.1314, 0.3626], ["Si", 0.1292, 0.8777, 0.3645], ["Si", 0.3706, 0.6301, 0.3603], ["Si", 0.623, 0.3974, 0.3641], ["Si", 0.875, 0.1214, 0.3622], ["Si", 0.6228, 0.8814, 0.3656], ["Si", 0.8822, 0.6256, 0.3624], ["Si", 0.9987, 0.2483, 0.3222], ["Si", 0.2536, 0.0027, 0.3235], ["Si", 0.0057, 0.7533, 0.3226], ["Si", 0.2525, 0.5024, 0.3201], ["Si", 0.5071, 0.2564, 0.323], ["Si", 0.7477, 0.9996, 0.3224], ["Si", 0.5028, 0.7547, 0.3231], ["Si", 0.7536, 0.506, 0.3217], ["Si", 0.125, 0.125, 0.281], ["Si", 0.375, 0.375, 0.281], ["Si", 0.125, 0.625, 0.281], ["Si", 0.375, 0.875, 0.281], ["Si", 0.625, 0.125, 0.281], ["Si", 0.875, 0.375, 0.281], ["Si", 0.625, 0.625, 0.281], ["Si", 0.875, 0.875, 0.281], ["Si", 0.0, 0.0, 0.2409], ["Si", 0.25, 0.25, 0.2409], ["Si", 0.0, 0.5, 0.2409], ["Si", 0.25, 0.75, 0.2409], ["Si", 0.5, 0.0, 0.2409], ["Si", 0.75, 0.25, 0.2409], ["Si", 0.5, 0.5, 0.2409], ["Si", 0.75, 0.75, 0.2409], ["Si", 0.125, 0.375, 0.2007], ["Si", 0.375, 0.125, 0.2007], ["Si", 0.125, 0.875, 0.2007], ["Si", 0.375, 0.625, 0.2007], ["Si", 0.625, 0.375, 0.2007], ["Si", 0.875, 0.125, 0.2007], ["Si", 0.625, 0.875, 0.2007], ["Si", 0.875, 0.625, 0.2007], ["Si", 0.0, 0.25, 0.1606], ["Si", 0.25, 0.0, 0.1606], ["Si", 0.0, 0.75, 0.1606], ["Si", 0.25, 0.5, 0.1606], ["Si", 0.5, 0.25, 0.1606], ["Si", 0.75, 0.0, 0.1606], ["Si", 0.5, 0.75, 0.1606], ["Si", 0.75, 0.5, 0.1606], ["Si", 0.125, 0.125, 0.1204], ["Si", 0.375, 0.375, 0.1204], ["Si", 0.125, 0.625, 0.1204], ["Si", 0.375, 0.875, 0.1204], ["Si", 0.625, 0.125, 0.1204], ["Si", 0.875, 0.375, 0.1204], ["Si", 0.625, 0.625, 0.1204], ["Si", 0.875, 0.875, 0.1204], ["Si", 0.9959, 0.0006, 0.0806], ["Si", 0.25, 0.2511, 0.0782], ["Si", 0.9991, 0.4983, 0.0783], ["Si", 0.25, 0.7503, 0.0811], ["Si", 0.4975, 0.0002, 0.081], ["Si", 0.7443, 0.2534, 0.0779], ["Si", 0.4996, 0.4923, 0.0795], ["Si", 0.7581, 0.7468, 0.0812], ["Si", 0.1226, 0.3741, 0.0362], ["Si", 0.3672, 0.1129, 0.0382], ["Si", 0.1187, 0.8705, 0.0418], ["Si", 0.3682, 0.6166, 0.0426], ["Si", 0.6099, 0.3657, 0.0334], ["Si", 0.8722, 0.1249, 0.0395], ["Si", 0.6312, 0.8748, 0.0452], ["Si", 0.8701, 0.6204, 0.0368], ["Si", 0.0096, 0.2294, 0.9974], ["Si", 0.2115, 0.0135, 0.9998], ["Si", 0.0229, 0.7283, 0.9999], ["Si", 0.2331, 0.5191, 0.9967], ["Si", 0.5016, 0.2024, 0.9924], ["Si", 0.7314, 0.0101, 0.0015], ["Si", 0.5145, 0.7341, 0.011], ["Si", 0.7121, 0.5245, 0.9979], ["O", 0.7564, 0.4874, 0.9549], ["O", 0.7055, 0.5615, 0.5764], ["O", 0.1842, 0.1327, 0.8838], ["O", 0.4222, 0.0992, 0.6817], ["O", 0.904, 0.8253, 0.5853], ["O", 0.4964, 0.4575, 0.5675], ["In", 0.58, 0.0561, 0.7194], ["In", 0.5609, 0.3406, 0.6569], ["In", 0.1241, 0.6569, 0.7906], ["O", 0.4545, 0.8189, 0.9777], ["O", 0.1951, 0.1725, 0.7263], ["O", 0.7524, 0.3057, 0.6449], ["O", 0.0093, 0.4392, 0.4421], ["In", 0.1985, 0.3364, 0.6406], ["O", 0.4391, 0.7013, 0.7803], ["O", 0.2463, 0.9569, 0.9562], ["O", 0.3797, 0.8343, 0.5186], ["In", 0.6639, 0.0633, 0.9168], ["O", 0.3399, 0.7078, 0.9106], ["In", 0.001, 0.4119, 0.7115], ["O", 0.9752, 0.0472, 0.7118], ["O", 0.5484, 0.3729, 0.8001], ["In", 0.6925, 0.3163, 0.7605], ["O", 0.5033, 0.6247, 0.8553], ["O", 0.436, 0.2035, 0.9496], ["In", 0.2109, 0.2699, 0.8447], ["O", 0.2236, 0.4251, 0.588], ["O", 0.2823, 0.9061, 0.8744], ["In", 0.2061, 0.8146, 0.5446], ["O", 0.7052, 0.7445, 0.7235], ["P", 0.9507, 0.8508, 0.6274], ["O", 0.4076, 0.6838, 0.6879], ["O", 0.4618, 0.94, 0.8111], ["O", 0.7752, 0.9588, 0.958], ["O", 0.7705, 0.2283, 0.8118], ["O", 0.3655, 0.3672, 0.6762], ["In", 0.4191, 0.5104, 0.8079], ["O", 0.5429, 0.7928, 0.627], ["In", 0.8835, 0.6527, 0.5561], ["O", 0.6941, 0.2424, 0.9033], ["P", 0.3935, 0.1121, 0.6372], ["O", 0.576, 0.262, 0.7153], ["In", 0.6228, 0.3004, 0.8503], ["O", 0.3027, 0.7642, 0.4429], ["In", 0.3605, 0.7705, 0.8381], ["O", 0.6311, 0.5187, 0.6615], ["In", 0.7116, 0.5535, 0.4715], ["O", 0.6592, 0.4289, 0.5153], ["O", 0.7576, 0.4446, 0.8614], ["P", 0.4308, 0.0784, 0.8106], ["P", 0.9996, 0.5737, 0.8798], ["In", 0.1358, 0.5919, 0.6023], ["O", 0.3246, 0.1939, 0.5304], ["O", 0.883, 0.5788, 0.5007], ["O", 0.7118, 0.3488, 0.4009], ["O", 0.7401, 0.7228, 0.8062], ["O", 0.0777, 0.318, 0.5127], ["In", 0.3023, 0.5276, 0.8981], ["O", 0.8395, 0.2274, 0.453], ["O", 0.0314, 0.2783, 0.6664], ["In", 0.1341, 0.1686, 0.5542], ["In", 0.8088, 0.0379, 0.8187], ["O", 0.0846, 0.6605, 0.5424], ["O", 0.7853, 0.9869, 0.8751], ["In", 0.1339, 0.9743, 0.8419], ["O", 0.6261, 0.1119, 0.9852], ["O", 0.2513, 0.1474, 0.6368], ["In", 0.3687, 0.2557, 0.7316], ["O", 0.9928, 0.4299, 0.8833], ["O", 0.268, 0.7313, 0.5964], ["In", 0.3362, 0.3812, 0.5383], ["In", 0.5998, 0.8122, 0.7752], ["O", 0.1188, 0.6146, 0.8994], ["In", 0.9104, 0.4068, 0.8167], ["In", 0.5109, 0.7863, 0.9219], ["In", 0.8054, 0.489, 0.6366], ["O", 0.72, 0.9763, 0.7668], ["O", 0.7748, 0.4735, 0.7785], ["O", 0.2093, 0.836, 0.7958], ["In", 0.6984, 0.6292, 0.8587], ["O", 0.4714, 0.2135, 0.6187], ["O", 0.1489, 0.5173, 0.6684], ["In", 0.3233, 0.8176, 0.7406], ["O", 0.7211, 0.7121, 0.4415], ["In", 0.0282, 0.2327, 0.4596], ["In", 0.0743, 0.5077, 0.4988], ["In", 0.1706, 0.8085, 0.9206], ["In", 0.4041, 0.6682, 0.4848], ["O", 0.9596, 0.7745, 0.7411], ["In", 0.8358, 0.9069, 0.7171], ["O", 0.215, 0.2244, 0.4419], ["O", 0.376, 0.3839, 0.4138], ["O", 0.4956, 0.1441, 0.8446], ["O", 0.5212, 0.5534, 0.4447], ["O", 0.9457, 0.2732, 0.9574], ["In", 0.5803, 0.8743, 0.5694], ["O", 0.0563, 0.7546, 0.6368], ["O", 0.9483, 0.5374, 0.6009], ["O", 0.1158, 0.1248, 0.989], ["O", 0.1989, 0.6674, 0.7328], ["O", 0.0128, 0.5188, 0.7623], ["O", 0.2895, 0.4687, 0.9561], ["In", 0.8347, 0.3657, 0.9188], ["O", 0.349, 0.387, 0.8599], ["O", 0.0064, 0.9801, 0.6317], ["In", 0.3572, 0.8162, 0.6424], ["O", 0.4499, 0.0033, 0.4487], ["O", 0.852, 0.823, 0.6584], ["In", 0.8603, 0.1792, 0.6758], ["O", 0.9989, 0.7984, 0.9579], ["O", 0.5045, 0.9729, 0.9084], ["O", 0.6098, 0.6345, 0.9904], ["O", 0.2597, 0.6014, 0.8308], ["O", 0.9943, 0.0331, 0.8041], ["O", 0.0632, 0.2939, 0.807], ["O", 0.1329, 0.6306, 0.9876], ["O", 0.2365, 0.8858, 0.687], ["O", 0.127, 0.6253, 0.4144], ["In", 0.0476, 0.6855, 0.6941], ["O", 0.3311, 0.4267, 0.757], ["P", 0.6054, 0.5174, 0.5465], ["In", 0.3412, 0.0694, 0.9137], ["O", 0.7326, 0.0411, 0.6848], ["O", 0.1724, 0.9909, 0.5258], ["In", 0.8328, 0.6339, 0.7554], ["O", 0.9929, 0.5941, 0.8343], ["O", 0.8885, 0.6379, 0.8973], ["O", 0.0308, 0.8669, 0.8814], ["O", 0.8805, 0.8765, 0.4144], ["O", 0.8925, 0.5569, 0.6903], ["O", 0.4003, 0.9919, 0.6145], ["In", 0.8639, 0.8413, 0.912], ["In", 0.3392, 0.0269, 0.4963], ["O", 0.5689, 0.6354, 0.5221], ["O", 0.4967, 0.8892, 0.7269], ["O", 0.2783, 0.5269, 0.5026], ["O", 0.4734, 0.1302, 0.7696], ["In", 0.0341, 0.1614, 0.7611], ["O", 0.8796, 0.2715, 0.7337], ["O", 0.2908, 0.1069, 0.8113], ["In", 0.1387, 0.0464, 0.6792], ["In", 0.3126, 0.5324, 0.706], ["In", 0.5974, 0.701, 0.6758], ["O", 0.6362, 0.1278, 0.4188], ["O", 0.0354, 0.048, 0.442], ["O", 0.6862, 0.7579, 0.9037]]}, "definitions": "The barrier for holes is the channel's valence edge less the insulator's, and that for electrons is the insulator's conduction edge less the channel's. By our own rule, the glass's valence edge passes over one filled level for every 20 anions, which in oxides usually puts it 0.2 to 0.7 eV under the highest, and with nitrogen can put it further. Its conduction edge passes over up to as many empty levels that are spread over fewer than ten atoms.", "notes_on_the_results": {"why_null": "Most of this design's stacks have no gap, so charge can cross their interfaces and pin the line-up. The mean barriers are left null, as are those of each stack with no gap."}, "run_times": ["r²SCAN and HSE06 on the channel's crystal in our DFT code (8 atoms): 26 s on 16 vCPUs (Intel Xeon).", "melt, quench and vibrations of the glass with PET-MAD, 6 runs (114 atoms): 1,797 to 3,970 s each on 4 vCPUs (AMD EPYC).", "r²SCAN relaxation of the glass in our DFT code, 6 runs (114 atoms): 369 to 705 s each on 16 vCPUs (AMD EPYC, Intel Xeon).", "levels of the glass in our DFT code, once with HSE06 and twice with dielectric-dependent PBE0, 6 runs (114 atoms): 285 to 582 s each on 16 vCPUs (AMD EPYC).", "melt and quench of the insulator on the channel with PET-MAD, 10 runs (234 atoms): 778 to 1,244 s each on 16 vCPUs (AMD EPYC).", "r²SCAN relaxation of the stack in our DFT code, 10 runs (234 atoms): 171 to 320 s each on 16 vCPUs (AMD EPYC, Intel Xeon)."]}